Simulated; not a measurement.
{"formula": "La2MnCo2", "space_group": "Immm", "property": "magnetic ground state among collinear orders", "method": {"name": "r²SCAN", "program": "dft", "known_error": "On metals of V to Ni other than oxides and halides in our tests, it told rightly whether a magnet has a net moment or is an antiferromagnet in 82 of 96, made strong magnets' net moments 14% too large on average, and gave moments to 13 of 22 that have no magnetic order. Its competing phases and elements may have used any of our builds. Put on one zero, their energies agreed within 0.13 meV per atom in nine of ten, but about one magnetic run in fifty ended in another state."}, "notes": ["The moments are spins alone, and a site's is that within a sphere whose radius is about 0.4 of its atom's shortest bond.", "r²SCAN puts the magnetic metals Cr, Fe and Co too low in energy beside many of their compounds, so one that has been made can seem unstable, most of all where that element is among its competing phases.", "Plain r²SCAN's moments in the antiferromagnetic metals that we tested were about right where the measured ones are large, but 1 to 2 μB too high where those are about 2 μB or less. Plain r²SCAN also gives moments, small or large, to many metals that have no magnetic order."], "caution": "Some of these results are doubtful; see the notes after them.", "structure": {"cell": {"a": 4.047, "b": 5.846, "c": 8.732}, "sites": [["La", "4i", 0, 0, 0.2987], ["Mn", "2b", 0, 0.5, 0.5], ["Co", "4g", 0, 0.2521, 0]], "relaxed_in": "r²SCAN", "starting_structure": "a calculated one from the Alexandria database"}, "values": {"magnetic_order": "antiferromagnetic", "kind_of_order_is_decided_in_this_method": true, "net_moment_μB_per_formula_unit": 0.0, "site_moments_μB": {"La": [0.13, -0.13], "Mn": [3.59, -3.59], "Co": [1.18, -1.18]}, "list_of_orders": [{"order": "the ground state's order (spins opposed in none of the Mn–Mn pairs at 4.05 Å and half at 5.63 Å)", "energy_meV_per_magnetic_atom": -37}, {"order": "parallel spins", "energy_meV_per_magnetic_atom": 0}, {"order": "spins opposed in all of the Mn–Mn pairs at 4.05 Å and half at 5.63 Å", "energy_meV_per_magnetic_atom": 5.3}, {"order": "spins opposed in none of the Mn–Mn pairs at 4.05 Å and all at 5.63 Å", "energy_meV_per_magnetic_atom": 9.7}]}, "ground_state": {"method": "r²SCAN", "program": "dft", "energy_above_hull_meV_per_atom": 185}, "notes_on_the_results": {"notes": ["By their coarse meshes of k-points, the list's energies can be several meV off.", "Spins are parallel out to 2.50 Å, and opposed in all of the Co–Co pairs at 2.90 Å and in none at 2.95 Å. The spins form (011) layers 1.2 to 2.4 Å apart, three up and three down.", "This is the lowest state found from 17 collinear starts. The list's distances and energies, per Mn or Co atom, are from rougher runs with fewer k-points, on one structure close to the final one. With the two compared states relaxed and with the full k-points, this state lies 32 meV per Mn or Co atom below parallel spins.", "In its magnetic order, a distortion strains the crystal by up to 2.4% and shifts atoms by up to 0.01 Å, which is averaged out in the structure that is given."]}}